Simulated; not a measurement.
{"formula": "BaPt4Sn12", "space_group": "Im-3", "property": "plasma frequency and Fermi velocity", "method": {"name": "r²SCAN", "program": "The DFT code and BoltzTraP2 26.3.1", "known_error": "In our tests on 28 metals, its plasma frequencies missed the measured ones by 13% in the median and were mostly too high, most of all in the magnets Fe and FeSn, at 1.7 and 2.6 times the measured."}, "notes": ["BoltzTraP2 interpolated the bands from 518 irreducible k-points. The sums over the Fermi surface are at 300 K, without spin–orbit coupling. The plasma frequency is Drude's, unscreened. All electrons are taken to have one mean free path λ, which isn't calculated. Correlations that make electrons heavier are left out."], "values": {"plasma_frequency_eV": 3.13, "rms_fermi_velocity_1e5_m_per_s": 4.7, "resistivity_times_mean_free_path_1e-16_ohm_m2": 26.8}, "structure": {"cell": {"a": 9.509}, "sites": [["Ba", "2a", 0, 0, 0], ["Pt", "8c", 0.25, 0.25, 0.25], ["Sn", "24g", 0, 0.1598, 0.3466]], "relaxed_in": "r²SCAN", "starting_structure": "a calculated one from the Alexandria database"}, "ground_state": {"method": "r²SCAN", "program": "dft", "energy_above_hull_meV_per_atom": 0, "magnetic_order": "none"}, "notes_on_the_results": {"notes": ["On their own k-mesh, these sums have 0.43 states per eV and atom at the Fermi level."]}, "run_times": {"this_property": ["r²SCAN single point with band energies, 9 runs (17 atoms, 5×5×5 k-mesh): from 10 s (bands at 18 k-points) to 67 s (bands at 518 k-points) on 16 vCPUs (AMD EPYC), summing to 5.5 min.", "BoltzTraP2, band interpolation and Boltzmann transport, 5 runs (17 atoms, 7 bands): from 3 s (18 irreducible k-points) to 7 s (518 irreducible k-points) on 4 vCPUs, summing to 24 s.", "Together these used 90 vCPU-minutes."]}}